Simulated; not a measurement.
{"formula": "Sr2Pd5As2", "space_group": "P4/mmm", "property": "Bader charges", "method": {"name": "r²SCAN, with Bader's analysis of the density", "program": "our DFT code", "known_error": "In our tests on over 100 crystals, our DFT code's and VASP's mean charges of an element differed by 0.01 e in the median, and by about 0.3 e at most, in perchlorates, where our DFT code's match a calculation with all the electrons."}, "notes": ["Sites are numbered by element in the order of the structure's list, and are given only where an element's atoms differ by 0.05 e or more.", "A Bader charge is not an oxidation state: in a salt it's usually smaller, and in an alloy it also counts how the atoms share the space.", "Our own script averages the atoms' charges, and gives any maximum of the density on a bond between two like atoms of a non-metal or metalloid to those atoms.", "Electrons between the atoms, as in an electride, count as an atom's unless the density has a maximum there."], "structure": {"cell": {"a": 4.571, "c": 8.622}, "sites": [["Sr", "1a", 0, 0, 0], ["Sr", "1b", 0, 0, 0.5], ["Pd", "1c", 0.5, 0.5, 0], ["Pd", "4i", 0, 0.5, 0.2249], ["As", "2h", 0.5, 0.5, 0.3249]], "relaxed_in": "r²SCAN", "starting_structure": "a calculated one from the Alexandria database"}, "values": {"mean_charges_e": {"Sr": 1.4, "Pd": -0.46, "As": -0.26}, "charges_of_unlike_sites_e": {"Sr1": 1.34, "Sr2": 1.47, "Pd1": -0.41, "Pd2": -0.47}, "mean_basin_volumes_Å3": {"Sr": 17.5, "Pd": 20.9, "As": 20.3}}, "ground_state": {"method": "r²SCAN", "program": "our DFT code", "energy_above_hull_meV_per_atom": 104, "magnetic_order": "none"}, "run_times": {"this_property": ["Our DFT code, r²SCAN single point with Bader charges (9 atoms, 486 k-points): 23 s on 4 vCPUs (AMD EPYC)."]}}